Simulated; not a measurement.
{"formula": "MnB2", "space_group": "P6_3/mmc", "property": "altermagnetism and spin splitting", "method": {"name": "r²SCAN", "program": "dft", "known_error": "Its classing of a given order agreed with a second analysis for all 137 antiferromagnets in our tests, so it is as sure as the calculated order and structure."}, "caution": "The crystal's structure or ground state is in some doubt; see the notes after the results.", "values": {"is_altermagnet": false, "largest_spin_moment_within_a_sphere_μB": 0.6}, "measured": ["Measured on MnB2 (P6/mmm): ordered moment 2.6 μB (for Mn, 77 K).", "Measured on MnB2 (P6/mmm): ordered moment 2.6 μB (powder, for Mn, neutron diffraction)."], "structure": {"cell": {"a": 2.771, "c": 6.917}, "sites": [["Mn", "2c", "1/3", "2/3", 0.25], ["B", "4f", "1/3", "2/3", 0.5518]], "relaxed_in": "r²SCAN", "starting_structure": "a calculated one from the Alexandria database"}, "ground_state": {"method": "r²SCAN", "program": "dft", "energy_above_hull_meV_per_atom": 107, "magnetic_order": "antiferromagnetic"}, "notes_on_the_results": {"notes": ["In the calculated order, spins are opposed in 2/3 of the Mn–Mn pairs at 2.77 Å and in 2/3 at 3.81 Å. The real crystal's pattern can be another.", "It isn't an altermagnet, since a translation takes one spin's atoms to the other's, which makes the two spins' bands the same at every k-point. None of the orders that were searched is one.", "The remaining notes are on the crystal's structure and ground state.", "Another structure of this formula, a measured one (COD 9015638) in space group P6/mmm, lies 104 meV per atom below the crystal.", "DFT often gives a metal weak moments that the real one lacks, so this one's may not be real.", "In its magnetic order, a distortion strains the crystal by up to 0.6%, which is averaged out in the structure that is given."]}}